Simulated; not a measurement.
{"formula": "MgMn4Ta4Nb4O24", "space_group": "P2", "property": "effective masses", "method": {"name": "r²SCAN+U without spin–orbit coupling or phonons, as the bare bands' conductivity masses, averaged over each edge's carriers at 300 K", "program": "The DFT code and BoltzTraP2 26.3.1"}, "notes": ["A carrier's mass is the harmonic mean over directions.", "The distance to the next band is the least at one k-point, among the states within 0.1 eV of the edge.", "Spin–orbit coupling on its heavy atoms can change the masses markedly.", "The moments are held in their order, which a real crystal may have lost at 300 K. Another order, even of nearly the same energy, can halve or double a heavy mass.", "Values are capped at 50 mₑ. A heavier mass is only rough, and the interpolation's noise can make it far too light.", "These masses can depend strongly on the U, and with the same U two codes differed by a quarter in one of our tests. Real carriers in such a crystal may hop as small polarons, which are left out.", "The remaining notes are on the crystal's structure and ground state.", "r²SCAN+U can choose the wrong magnetic order, or give one to a crystal that really has none."], "caution": "Some of these results are doubtful; see the notes after them.", "structure": {"cell": {"a": 5.111, "b": 5.88, "c": 14.501, "beta": 90.26}, "sites": [["Mg", "1a", 0, -0.0051, 0], ["Mn", "1a", 0, 0.5265, 0], ["Mn", "1b", 0, 0.114, 0.5], ["Mn", "1c", 0.5, 0.2549, 0], ["Mn", "1d", 0.5, 0.7738, 0.5], ["Ta", "2e", 0.0157, 0.6128, 0.6571], ["Ta", "2e", 0.4913, 0.7462, 0.1583], ["Nb", "2e", 0.0078, 0.0981, 0.8134], ["Nb", "2e", 0.4852, 0.2672, 0.3411], ["O", "2e", 0.1467, 0.2503, 0.9201], ["O", "2e", 0.1553, 0.8289, 0.5824], ["O", "2e", 0.1542, 0.3249, 0.2557], ["O", "2e", 0.158, 0.8075, 0.243], ["O", "2e", 0.1747, 0.3483, 0.5978], ["O", "2e", 0.1935, 0.8001, 0.9085], ["O", "2e", 0.2955, 0.0115, 0.0965], ["O", "2e", 0.3131, 0.5529, 0.4021], ["O", "2e", 0.3385, 0.5634, 0.7455], ["O", "2e", 0.3445, 0.5314, 0.0828], ["O", "2e", 0.3415, 0.065, 0.419], ["O", "2e", 0.3432, 0.0457, 0.7575]], "relaxed_in": "r²SCAN+U (U = 1.7 eV on Mn)", "starting_structure": "a calculated one from the Materials Project"}, "values": {"electron_mass_mₑ": 17, "electron_masses_by_direction_mₑ": {"at 4° from [10−1]": 11, "at 23° from the normal to the bc plane": 19, "along b": 33}, "electron_density_of_states_mass_mₑ": 7.0, "effective_density_of_conduction_states_at_300_K_per_cm3": 4.7e+20, "distance_to_the_next_conduction_band_of_its_spin_eV": 0.0, "hole_mass_mₑ": 4.7, "hole_masses_by_direction_mₑ": {"along a": 1.6, "along c": "over 50", "along b": "over 50"}, "hole_density_of_states_mass_mₑ": 5.6, "effective_density_of_valence_states_at_300_K_per_cm3": 3.3e+20, "distance_to_the_next_valence_band_of_its_spin_eV": 0.02}, "ground_state": {"method": "r²SCAN+U", "program": "dft", "energy_above_hull_meV_per_atom": 64, "magnetic_order": "antiferromagnetic"}, "notes_on_the_results": {"notes": ["Holes: 1.60 mₑ along a, 130 along c and 600 along b, with a harmonic mean of 4.73. Their density-of-states mass, with all bands and valleys, is 5.58 mₑ. At the edge's own wavevector, the next band of its spin lies 0.05 eV lower. Among the states within 0.1 eV of the edge, that vertical distance falls to about 0.02 eV.", "The gap of these bands, 0.53 eV, is well under HSE06's, 1.29, but HSE06 can overstate the gaps of such compounds, so either may be the nearer.", "The real crystal may be a metal, without these band edges.", "The magnetic cell is twice as large as the crystal's primitive cell. That folds the bands, so the next band can be the same one, brought from another wavevector.", "The remaining notes are on the crystal's structure and ground state.", "The crystal has moments on Nb, which has no U, and in our tests on such compounds the gap in r²SCAN+U was typically a third of HSE06's."], "on_the_method": {"known_error": "We have no test on magnets or on bands as narrow as its electrons' and holes', whose masses depend strongly on the functional and the U, and whose real carriers often hop as small polarons."}}, "run_times": {"this_property": ["r²SCAN+U single point with band energies, 4 runs (74 atoms, 48 k-points, spin-polarised): from 3.4 min (bands at 26 k-points) to 29 min (bands at 320 k-points) on 16 vCPUs, summing to 59 min.", "BoltzTraP2, band interpolation and Boltzmann transport (74 atoms, 26 bands, 111 irreducible k-points): 3 s on 4 vCPUs (AMD EPYC).", "Together these used 16 vCPU-hours."]}}